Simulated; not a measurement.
{"formula": "FeTa2F12", "space_group": "P-1", "property": "band gap and magnetic moments under pressure", "method": {"name": "r²SCAN+U+rVV10 (U = 2.5 eV on Fe), from cells of slightly less and more volume with the shape and atoms relaxed, at 0 K", "program": "dft", "known_error": "In our tests of r²SCAN on nine mostly stiff crystals without moments, the gap's dE/d ln V was on average 1.0 eV from the measured one and its dE/dP 7 meV per GPa, though a soft crystal's error per GPa can be many times that, and those tests say nothing of a magnet's slopes."}, "notes": ["Its molecules, chains or layers are only weakly bound to one another, so the modulus, and any slope per GPa, is rough.", "The slopes leave out spin–orbit coupling, which can change them.", "The remaining notes are on the crystal's structure and ground state.", "In our tests on five chlorides and bromides, the gap in r²SCAN with a U was up to 1.5 eV too narrow. We have tested no fluoride, whose gap may be several eV too narrow.", "r²SCAN+U+rVV10 can choose the wrong magnetic order, or give one to a crystal that really has none."], "caution": "The crystal's structure or ground state is in some doubt; see the notes after the results.", "structure": {"cell": {"a": 4.951, "b": 5.443, "c": 8.731, "alpha": 74.61, "beta": 90.15, "gamma": 63.06}, "sites": [["Fe", "1a", 0, 0, 0], ["Ta", "2i", 0.2586, 0.517, 0.7266], ["F", "2i", 0.0323, 0.2608, 0.4528], ["F", "2i", 0.0061, 0.7308, 0.8663], ["F", "2i", 0.0719, 0.2655, 0.7994], ["F", "2i", 0.4511, 0.742, 0.0688], ["F", "2i", 0.4515, 0.7441, 0.71], ["F", "2i", 0.4608, 0.7357, 0.3711]], "relaxed_in": "r²SCAN+U+rVV10 (U = 2.5 eV on Fe)", "starting_structure": "a guess, made by putting other elements into another crystal's structure, and relaxing or resizing it with learned potentials"}, "values": {"gap_slope_with_pressure_meV_per_GPa": -54.8, "gap_slope_with_log_volume_eV": 1.25, "least_direct_gap_slope_with_log_volume_eV": 1.32, "log_moment_slope_with_log_volume": 0.0, "hydrostatic_bulk_modulus_GPa": 22.8}, "ground_state": {"method": "r²SCAN+U+rVV10", "program": "dft", "energy_above_hull_meV_per_atom": 0, "band_gap_eV": 3.06, "band_gap_with_spin_orbit_eV": 2.98, "magnetic_order": "ferromagnetic", "kind_of_order_is_decided_in_this_method": false}, "notes_on_the_results": {"notes": ["With 2% less and more volume (steps of 0.02 in ln V), and the shape and atoms relaxed, in the same magnetic order, the pressure changes by +0.50 and −0.41 GPa, which is a bulk modulus of 22.8 GPa. Each 1% of volume changes a by 0.43%, b by 0.22% and c by 0.38%, and the angles too.", "The r²SCAN+U+rVV10 gap changes by −26 meV when squeezed and by +24 meV when stretched, so dE/d ln V is 1.25 eV and dE/dP is −54.8 meV per GPa.", "The least direct gap changes by −28 meV when squeezed and by +25 meV when stretched, so its dE/d ln V is 1.32 eV and its dE/dP is −58.0 meV per GPa.", "The integral of the spin density's size, which is 0.27 μB per atom, changes by 0.00% when squeezed and by 0.00% when stretched, so d ln m/d ln V is 0.00. The net moment doesn't change.", "The remaining notes are on the crystal's structure and ground state.", "The magnetic order is undecided, since the lowest states are too close to rank with confidence.", "The gap depends on the order: in r²SCAN+U+rVV10 and on the same k-points, another state, with opposed spins and no net moment, has a gap that is 0.05 eV wider."]}, "run_times": {"this_property": ["r²SCAN+U+rVV10 relaxation in a fixed cell, 11 runs (15 atoms, 224 k-points, spin-polarised): from 45 s (1 step) to 2.6 min (6 steps) on 16 vCPUs (AMD EPYC), summing to 20 min.", "r²SCAN+U+rVV10 single point with band energies, 3 runs (15 atoms, 224 k-points, bands at 90 k-points, spin-polarised): 30 to 47 s each on 16 vCPUs (AMD EPYC), summing to 1.9 min.", "Together these used 5.8 vCPU-hours."]}}